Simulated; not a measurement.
{"title": "F• breaking the C–Si dimer bond of (*Si)₂(*SiF)CF, from the C side, on Si(100)-(2×1), with one F on each dimer atom", "sort": "a radical's attack on a dimer bond", "process": "chemical etching, by neutral molecules or atoms in a vacuum, with no ions, light or solvent", "equation": "(*Si)₂(*SiF)CF + F(g) → (*Si)₂CF₂ + *SiF•", "notation": "A star marks an atom that is bound to the rest of the solid, a dot a dangling bond, and (g) one molecule or atom in the gas.", "surface": "Si(100)-(2×1), with one F on each dimer atom. C took the place of the reacting Si atom.", "molecules": ["F, fluorine atom"], "series": [{"series": "A radical breaks one of a surface atom's bonds (the etchant: F; the surface: Si(100)-(2×1), with one F on each dimer atom; the site: 1; the atom's end groups: F; the atom's bonds to the solid: 3; the atom that the radical attacks: the reacting one; the reacting element: C; the kind of bond: one to the solid)", "what_changes": "the bond", "here": "to *SiF (a dimer bond)"}, {"series": "A radical breaks one of a surface atom's bonds (the etchant: F; the surface: Si(100)-(2×1), with one F on each dimer atom; the site: 1; the bond: to *SiF (a dimer bond); the atom's end groups: F; the atom's bonds to the solid: 3; the atom that the radical attacks: the reacting one)", "what_changes": "the reacting element", "here": "C"}, {"series": "A radical breaks one of a surface atom's bonds (the etchant: F; the surface: Si(100)-(2×1), with one F on each dimer atom; the site: 1; the atom's end groups at first: F; the atom that the radical attacks: the reacting one; the reacting element: C; the kind of bond: one to the solid; the earlier steps' gas: F₂)", "what_changes": "the number of earlier steps on that atom, and where an atom has unlike bonds the one that breaks", "here": "0, (*Si)₂(*SiF)CF, bond to *SiF (a dimer bond)"}, {"series": "A radical breaks one of a surface atom's bonds (the etchant: X; the surface: Si(100)-(2×1), with one X on each dimer atom; the site: 1; the bond: to *SiX (a dimer bond); the atom's end groups: X; the atom's bonds to the solid: 3; the atom that the radical attacks: the reacting one; the reacting element: C)", "what_changes": "the halogen X", "here": "F"}], "method": {"slab": "The slab was cut from the bulk crystal, with 7 atomic layers and an H-capped back. The lowest 2 layers and their H are held. For this record DFT relaxed all but the 32 held atoms of the slab's 80 (Si₅₅CH₁₆F₈), in a periodic cell of 10.87 by 10.87 Å at 90° (1.18 nm²) that is 25 Å high.", "dft": "Plane-wave PAW DFT, with a cutoff of 570 eV (around which the plane waves fade out), a 2×2 mesh of k-points shifted from Γ by 0.5 and 0.5 of a step, Gaussian smearing of 0.01 eV and a dipole correction. Each gas is one molecule in a box, at the same cutoff. Structures were converged on r²SCAN+rVV10's own forces, to 0.03 eV/Å unless a doubt says otherwise, by our optimiser, in which a learned potential only chooses the next point. Each energy is then a single point with a search for lower electronic states, magnetic ones included. The values in HSE06-D3(BJ), rev-vdW-DF2 and RPBE are such single points on r²SCAN+rVV10's structures, and not those methods' own minima or saddles. RPBE has no dispersion term, so can put a state that dispersion binds, as it does a large adsorbed molecule, far too high.", "search": "Paths were searched with the potential PET-MAD (PET-MAD-S 1.6, learned from r²SCAN without spin), with D3(BJ) added. From 1 choice of reacting atoms it relaxed 96 poses with the bonds half made, tried to climb from 3 of them to saddles, and drove the bonds from 10 other starts, and found 11 paths, repeats included. 2 of the lowest paths were then tried in DFT. A path, or another reaction altogether, may exist. Beside those counts, a second search from 22 new starts, with another learned potential, offered DFT one further path. Paths that begin after some other reaction were refused. Products with no other broken bond were also sought from every side of the bond. In a further try DFT led the etchant to the bond along 5 open lines, which PET-MAD had helped to choose. On a line, one of the etchant's atoms was held near points 0.2 Å apart while the rest relaxed roughly, and was then let go. Saddles were sought freely from the humps of any line that ended as asked. Of 5 starts, none gave the step's new bonds with no other change, and 5 took the etchant to another atom or bond.", "zero_point_terms": "They are harmonic, from the vibrations of 9 atoms at and around the reacting bonds, with all the others held.", "warnings": "The optimiser's points go through the program's interface for dynamics, which can warn of a trajectory's energy whenever the search jumps to an unrelated structure. A real change of electronic state at a given structure shows against its single point, and is then listed as a doubt."}, "known_errors": ["For five abstractions of H from silanes and germane by H or Br atoms in the gas, whose measured activation energies are 0.03 to 0.22 eV, r²SCAN+rVV10 and HSE06-D3(BJ) gave no barrier, and CCSD(T) on r²SCAN+rVV10's paths was 67% too low, so all missed our mark. The highest step of one atom's removal didn't predict the measured activation energies of eight whole etches of Si and SiO₂, and missed our mark. Three of those, all by halogens or their atoms, had a stage for which no path to a stable product was found, and the other five were off by 0.8 eV on average (about 80%).", "In a random 44 steps with a whole barrier, a harder search from another seed moved that by a mean 0.04 eV (3%), and lowered no highest saddle by over 0.05 eV, but in two it found only a barrier 0.3 or 0.5 eV (5 or 48%) higher. Of eight with a partial or stray path, it lowered one by 1.05 eV (75% of those barriers' mean). Of 11 with no barrier, it gave a saddle in one. ", "Energies are electronic ones, extrapolated to no smearing, with no zero-point, thermal or entropy terms and no spin–orbit coupling. They hold for this slab and coverage, and the slab's size wasn't varied for this case.", "So the lack of a path doesn't show that this step is hard."], "doubts": ["Semilocal DFT spreads an unpaired electron too widely, which usually lowers a radical's barriers, and can remove them.", "Some of these results are doubtful; see the notes after them."], "reacting_bonds": {"mechanism_searched": "The radical binds to the reacting C atom, and the bond parts. An attack on the bond's other atom is another step.", "where_the_product's_search_began": "directly", "bonds_to_form": ["C49–F81"], "bonds_to_break": ["C49–Si52"]}, "outcome": "No path for this step was found, so the barrier is unknown. The search ended thus: “The etchant had already reacted where the path began.” The product is the lowest that a separate search with the potential found, relaxed by DFT. That was the first search's, and one with just the named bonds changed was then found.", "values": [{"quantity": "barrier", "definition": "No path was found.", "eV": null}, {"quantity": "reaction energy, with further reactions", "definition": "The energy of the surface after the step less that of the reactants apart. It's negative where the step releases energy. It isn't that of the equation as written, since other bonds have changed too (in the surface after the step, C49–F73 parted).", "eV": {"r²SCAN+rVV10": -4.59, "HSE06-D3(BJ)": -4.33, "rev-vdW-DF2": -4.56, "RPBE": -4.13}, "agreement": "The slab's 3 methods with dispersion agree on the sign, and span 0.26 eV, or 6% of r²SCAN+rVV10's value. RPBE, without dispersion, has the same sign as r²SCAN+rVV10.", "zero_point_term_to_add_eV": {"r²SCAN+rVV10": 0.06}}, {"quantity": "reaction energy to the lowest product found", "definition": "The same equation's energy, to the lowest product of a separate search over sites and conformers, which a learned potential proposed and DFT relaxed. No path to that product was calculated. This case's series take this value. Its route or site: directly. In it C49 is bonded to F81, F73, Si41 and Si48; Si52 is bonded to F76, Si43 and Si44; F81 is bonded to C49.", "eV": {"r²SCAN+rVV10": -2.64, "HSE06-D3(BJ)": -2.46, "rev-vdW-DF2": -2.79, "RPBE": -2.22}, "agreement": "The slab's 3 methods with dispersion agree on the sign, and span 0.33 eV, or 13% of r²SCAN+rVV10's value. RPBE, without dispersion, has the same sign as r²SCAN+rVV10."}], "states": {"about": "All of these are r²SCAN+rVV10's, unless a key names another method. An atom's number is its place in the cell, and a bonded neighbour is any atom within about 1.3 times the sum of the covalent radii, which at a saddle can be a mere contact. Energies count from the surface before the step, with any arriving gas far away. Bader's charges are left out where their basins were doubtful, and on a slab with covalent bonds between like atoms, where their signs can mislead. Löwdin's are on another scale, and are too positive by the electrons that their orbitals miss, as their mean shows. Atoms' moments are Hirshfeld's. A slab's gap and edges are those of the whole thin slab at its k-points, surface states and underside included, so they aren't the material's own. Those points omit Γ, so they can overstate even the slab's gap, and serve only to compare states. The dipole is the whole cell's, and is positive where its positive end is on top.", "in_order": [{"state": "the surface before the step", "is": "a minimum", "lengths_Å": {"C49–Si52": 2.02}, "bonded_neighbours_Å": {"C49": "F73 1.41, Si48 1.98, Si41 1.98, Si52 2.02", "Si52": "F76 1.59, C49 2.02, Si43 2.38, Si44 2.38"}, "loewdin_charges_e": {"C49": -0.3, "Si52": 0.93, "mean of all atoms": 0.04}, "gap_eV": {"r²SCAN+rVV10": 1.37, "HSE06-D3(BJ)": 1.83}, "band_edges_from_the_vacuum_eV": {"r²SCAN+rVV10": {"highest_filled": -6.75, "lowest_empty": -5.38}, "HSE06-D3(BJ)": {"highest_filled": -7.12, "lowest_empty": -5.29}}, "dipole_e_Å": -0.99}, {"state": "the arriving gas", "is": "an atom of F", "bonded_neighbours_Å": {"F81": "none"}, "loewdin_charges_e": {"F81": 0.0, "mean of all atoms": 0.0}, "moments_muB": {"molecule": 1.0, "F81": 1.0}}, {"state": "the surface after the step", "is": "a minimum", "energy_eV": -4.59, "lengths_Å": {"C49–F81": 1.35, "C49–Si52": 3.83}, "bonded_neighbours_Å": {"C49": "F81 1.35, Si41 1.91, Si48 1.91", "Si52": "F73 1.59, F76 1.60, Si43 2.34, Si44 2.34", "F81": "C49 1.35"}, "loewdin_charges_e": {"C49": -0.14, "Si52": 1.26, "F81": -0.19, "mean of all atoms": 0.04}, "moments_muB": {"cell": 1.0, "C49": 0.55, "F81": 0.13}, "gap_eV": {"r²SCAN+rVV10": 1.19, "HSE06-D3(BJ)": 1.72}, "band_edges_from_the_vacuum_eV": {"r²SCAN+rVV10": {"highest_filled": -6.53, "lowest_empty": -5.34}, "HSE06-D3(BJ)": {"highest_filled": -6.95, "lowest_empty": -5.23}}, "dipole_e_Å": -0.96, "other_bonds_since_the_reactants": "Si52–F73 formed, and C49–F73 parted"}]}, "structures": {"about": "Positions in Å of the reacting groups and the atoms that hold them, with the vacuum along +z. The minima and saddles are r²SCAN+rVV10's. The slab is periodic in its plane, so two bonded atoms may be printed a cell apart.", "the surface before the step": "Si41 4.04 6.51 13.70; Si43 3.99 1.47 13.71; Si44 6.69 4.16 13.71; Si48 1.64 4.11 13.70; C49 3.24 4.92 14.56; Si52 4.66 3.50 14.75; F73 2.88 5.27 15.88; F76 4.80 3.35 16.33", "the surface after the step": "Si41 3.99 6.61 13.72; Si43 4.02 1.38 13.70; Si44 6.77 4.13 13.70; Si48 1.54 4.16 13.72; C49 2.75 5.41 14.53; Si52 5.44 2.72 15.00; F73 4.62 3.53 16.09; F76 6.42 1.74 15.79; F81 2.52 5.63 15.85"}, "notes_on_the_results": {"doubts": ["By the surface after the step, C49–F73 parted too. The equation doesn't show that, and the energies include it.", "One of the potential's lowest adsorbed complexes reacted as DFT relaxed it, by this step or another, so there may be a way with no barrier."]}, "run_times": ["r²SCAN+rVV10 relaxation, with the learned potential PET-MAD choosing the steps, 8 runs (80 to 81 atoms): 57 to 2,358 s each on 16 vCPUs (AMD EPYC, Intel Xeon).", "r²SCAN+rVV10 single point, with a search for lower electronic states, 10 runs (80 to 81 atoms): 76 to 379 s each on 16 vCPUs (AMD EPYC, AMD EPYC 9755, Intel Xeon).", "search for the step's paths with the learned potential PET-MAD and D3(BJ), 2 runs (81 atoms): 540 to 981 s each on 16 vCPUs (AMD EPYC, Intel Xeon).", "starts for a second search with the learned potential PET-MAD and D3(BJ), 2 runs (81 atoms): 237 to 301 s each on 8 vCPUs (AMD EPYC).", "searches for saddles and their ends with a learned potential, and not DFT, 2 runs (81 atoms): 55 to 119 s each on one shared H100.", "single points on a second search's paths with the learned potential PET-MAD and D3(BJ) (81 atoms): 76 s on 4 vCPUs (AMD EPYC).", "r²SCAN+rVV10 relaxation of a molecule in the DFT code, with the learned potential PET-MAD choosing the steps (1 atoms): 19 s on 8 vCPUs (AMD EPYC).", "r²SCAN+rVV10 single point of a molecule in the DFT code, with a search for lower electronic states (1 atoms): 22 s on 8 vCPUs (AMD EPYC).", "r²SCAN+rVV10 search for saddles and their ends in the DFT code, with the learned potential PET-MAD choosing the steps, 2 runs (81 atoms): 2,316 to 17,607 s each on 16 vCPUs (Intel Xeon).", "search for the lowest product with the learned potential PET-MAD and D3(BJ) (81 atoms): 233 s on 16 vCPUs (Intel Xeon).", "rev-vdW-DF2 single point of a molecule in the DFT code, with a search for lower electronic states (1 atoms): 17 s on 8 vCPUs (AMD EPYC).", "RPBE single point of a molecule in the DFT code, with a search for lower electronic states (1 atoms): 8 s on 8 vCPUs (AMD EPYC).", "HSE06-D3(BJ) single point of a molecule in the DFT code, with a search for lower electronic states (1 atoms): 10 s on 8 vCPUs (AMD EPYC).", "rev-vdW-DF2 single point, with a search for lower electronic states, 4 runs (80 to 81 atoms): 61 to 250 s each on 16 vCPUs (Intel Xeon).", "RPBE single point, with a search for lower electronic states, 4 runs (80 to 81 atoms): 46 to 98 s each on 16 vCPUs (AMD EPYC, Intel Xeon).", "HSE06-D3(BJ) single point, with a search for lower electronic states, 4 runs (80 to 81 atoms): 15 to 26 s each on one H100.", "r²SCAN+rVV10 force constants by finite differences in the DFT code, 4 runs (80 to 81 atoms): 457 to 1,757 s each on 16 vCPUs (AMD EPYC, Intel Xeon).", "r²SCAN+rVV10 force constants by finite differences in the DFT code (1 atoms): 24 s on 8 vCPUs (AMD EPYC).", "search for open lines to the bond with the learned potential PET-MAD and D3(BJ) (81 atoms): 583 s on 16 vCPUs (AMD EPYC).", "r²SCAN+rVV10 search for a direct attack in the DFT code, with the learned potential PET-MAD choosing the steps, 5 runs (81 atoms): 1,401 to 2,404 s each on 16 vCPUs (AMD EPYC, Intel Xeon).", "search for an intact product with the learned potential PET-MAD and D3(BJ) (81 atoms): 447 s on 16 vCPUs (AMD EPYC)."]}